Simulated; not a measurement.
{"formula": "ZrPtGe", "space_group": "Pnma", "property": "dilute substitutional solute", "of": {"solute": "Ag"}, "method": {"name": "r²SCAN supercell, relaxed in a fixed cell and corrected for its strain", "program": "dft", "known_error": "In pure non-magnetic metals, plain r²SCAN missed 22 measured heats of solution by 0.13 eV on average and up to 0.5, 32 changes of volume by 0.6 Å³ and up to 3.8, with transition metals' the worst, and 18 bindings with a vacancy by 0.07 eV and up to 0.2, and all three heats at saturation were 0.3 to 0.7 eV too high; no compound was checked."}, "notes": ["One atom of Ag took the place of one of Pt or Zr or Ge in a supercell of 48 atoms that repeats every 10.2 Å, and the atoms were relaxed in the fixed cell. Each of three unlike sites was calculated.", "The values leave out spin–orbit coupling.", "The remaining notes are on the crystal's structure and ground state.", "A real form can lie above another if it is made at high pressure or temperature. DFT can also misrank two forms, as r²SCAN puts rutile above anatase, and hcp Co above bcc."], "values": {"replaces": "Pt", "heat_of_solution_from_its_element_eV": 0.51, "chemical_potential_of_the_replaced_atom_for_that_heat_from_its_element_eV": -1.44, "heat_of_solution_at_saturation_eV": 0.51, "change_of_volume_Å3_per_solute_atom": 2.8}, "structure": {"cell": {"a": 6.694, "b": 3.987, "c": 7.699}, "sites": [["Zr", "4c", 0.0271, 0.25, 0.1831], ["Pt", "4c", 0.1443, 0.25, 0.5642], ["Ge", "4c", 0.2543, 0.25, 0.8791]], "relaxed_in": "r²SCAN", "starting_structure": "a measured one from the Crystallography Open Database"}, "ground_state": {"method": "r²SCAN", "program": "dft", "energy_above_hull_meV_per_atom": 58, "magnetic_order": "none"}, "notes_on_the_results": {"notes": ["Its heat of solution on Pt is 0.51 eV, counted from fcc Ag (space group Fm-3m). That is for the growth of the host that favours the solute most, with a chemical potential, counted from the element at 0 K, of −1.44 eV for Pt, in equilibrium with solid ZrGe from the Materials Project. The heat would be 1.23 eV on Zr and 1.78 eV on Ge, in the growth that favours each. So those differences needn't be site preferences. The Ag prefers the site of Pt to that of Zr by 1.35 eV where the host is grown poorest in Pt, the site of Pt to that of Zr by 0.06 eV where it is poorest in Zr, and the site of Pt to that of Ge by 0.93 eV where it is poorest in Ge. None of the compounds of Ag that were calculated would form first in that growth, so the heat at saturation is the same. The higher the heat at saturation, the less dissolves.", "With the Ag on Pt, relaxing moves the nearest atoms: 4 Ge by 0.03 Å outwards on average; 2 Pt by 0.01 Å inwards; 3 Zr by 0.03 Å outwards. The Ag ends 0.03 Å off the site, and as nearest neighbours has 4 Ge at 2.57 to 2.70 Å, 2 Pt at 2.93 Å and 3 Zr at 3.06 Å. By the cell's stress and the host's bulk modulus, each atom of Ag would swell the crystal by 2.8 Å³, or 17% of a mean atom's volume. The Ag has next to no moment.", "On Zr the Ag would change the volume by +0.2 Å³, and has 5 Ge at 2.72 to 2.92 Å and 6 Pt at 3.06 to 3.19 Å. On Ge it would change the volume by +4.9 Å³, and has 4 Pt at 2.64 to 2.73 Å and 5 Zr at 2.82 to 2.87 Å.", "No site between the atoms was calculated. Each cell was relaxed again after the Ag had been pushed 0.3 Å off its place, so that no symmetry could hold it. That gained no more than 0.02 eV. A lower form may still have been missed. Zero-point motion and the entropy of vibrations are left out.", "The remaining notes are on the crystal's structure and ground state.", "The crystal lies 58 meV per atom above another structure of this formula, one built by analogy with a form of TiPtGe, in space group F-43m."]}, "run_times": {"this_property": ["Choice of a supercell: 3 s on 16 vCPUs (AMD EPYC).", "r²SCAN single point, 9 runs: from 16 s (12 atoms, 768 k-points) to 2.5 min (48 atoms, 192 k-points) on 16 vCPUs (AMD EPYC), summing to 10 min.", "r²SCAN relaxation in a fixed cell, 9 runs (48 atoms, 3×3×3 k-mesh): from 29 s (4 steps) to 67 s (5 steps) on 16 vCPUs (AMD EPYC), summing to 7.3 min.", "Together these used 4.6 vCPU-hours.", "Its runs, timed or not, include those on the perfect crystal, but not any shared ones behind its elements' energies and its competing phases."]}}